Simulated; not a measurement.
{"series": "Binding of L, with a charge of −1, to give Pb(II) with 4 × L, at a net charge of −2", "what_changes": "the ligand L", "about": "These values are gathered from the members' own records, and the series may have further members that aren't given here. A pair of members is compared in the methods that have both. The methods disagree on it if two put it in opposite orders, each by more than any stated margin, and it's otherwise too close to tell if one is within that margin. Signs are counted likewise. A percentage is null where the mean size is within the margin. Agreement between methods doesn't show that they're right.", "quantities": [{"quantity": "log₁₀ K of binding, with 12 outer waters", "methods_and_checks": ["Single points in def2-TZVPD and SMD water, with any CCSD(T) in a local approximation (DLPNO) and near its basis limit, on B3LYP-D4's structures and vibrations of the lowest forms that a learned potential proposed, at 25 °C. Any CCSD(T) has ωB97M-V's outer waters. All methods share their arrangements, which scatter by about 6 kJ/mol a solute, so small differences between members may be chance. Against 553 binding constants that were measured, or follow from measured constants, ωB97M-V's values with 12 outer waters were 2.5 powers of ten off on average (50% of their mean size), with a mean error of +1.8. The other methods' average misses were: PBE0-D3(BJ) 3.3, r²SCAN-D4 2.9, CCSD(T) 2.5 (on 131). Between like-charged cases that differ only in the ion or the ligand, the 2741 changes were off by 67% of their measured mean size, and 92% of the 1754 of a power of ten or more had the right sign. Within one oxidation state, the 2708 changes were off by 67% of their measured mean size, and 92% of the 1736 of a power of ten or more had the right sign. The check of ωB97M-V, whose marks were 2 powers of ten, 50% and 85%, was missed."], "members": [{"member": "chloride, as Cl⁻", "note": "[PbCl₃(H₂O)]⁻ + Cl⁻ ⇌ [PbCl₄]²⁻ + H₂O. Its record lists a doubt.", "ωB97M-V": -0.1, "PBE0-D3(BJ)": -1.1, "r²SCAN-D4": -1.1}, {"member": "fluoride, as F⁻", "note": "[PbF₃]⁻ + F⁻ + H₂O ⇌ [PbF₄(H₂O)]²⁻.", "ωB97M-V": -1.8, "PBE0-D3(BJ)": -3.1, "r²SCAN-D4": -1.2}], "agreement": {"margin": 0.5, "all methods": {"on_each_member's_sign": {"agree": 1, "disagree": 0, "too_close_to_tell": 1}, "on_each_pair's_order": {"agree": 0, "disagree": 0, "too_close_to_tell": 1}}, "PBE0-D3(BJ) against ωB97M-V": {"on_each_member's_sign": {"agree": 1, "disagree": 0, "too_close_to_tell": 1}, "on_each_pair's_order": {"agree": 1, "disagree": 0}, "mean_difference": -1.15, "mean_absolute_difference_as_percent_of_the_mean_size": 121.1, "mean_absolute_difference_in_changes_between_members_as_percent_of_their_mean_size": 17.6}, "r²SCAN-D4 against ωB97M-V": {"on_each_member's_sign": {"agree": 1, "disagree": 0, "too_close_to_tell": 1}, "on_each_pair's_order": {"agree": 0, "disagree": 0, "too_close_to_tell": 1}, "mean_difference": -0.2, "mean_absolute_difference_as_percent_of_the_mean_size": 84.2, "mean_absolute_difference_in_changes_between_members_as_percent_of_their_mean_size": 94.1}}}, {"quantity": "log₁₀ K of binding, with no outer waters", "methods_and_checks": ["Single points in def2-TZVPD and SMD water, with any CCSD(T) in a local approximation (DLPNO) and near its basis limit, on B3LYP-D4's structures and vibrations of the lowest forms that a learned potential proposed, at 25 °C. Each species' form was chosen by ωB97M-V, allowing for outer waters, and so needn't be its lowest without them, or in another method. Against 553 binding constants that were measured, or follow from measured constants, ωB97M-V's values with no outer waters were 9.3 powers of ten off on average (185% of their mean size), with a mean error of +9.3. The other methods' average misses were: PBE0-D3(BJ) 10.0, r²SCAN-D4 10.1, LC-ωPBE-D3(BJ) 10.4, CCSD(T) 9.1 (on 188). Between like-charged cases that differ only in the ion or the ligand, the 2741 changes were off by 121% of their measured mean size, and 93% of the 1754 of a power of ten or more had the right sign. Within one oxidation state, the 2708 changes were off by 120% of their measured mean size, and 93% of the 1736 of a power of ten or more had the right sign. The check of ωB97M-V, whose marks were 2 powers of ten, 50% and 85%, was missed."], "members": [{"member": "chloride, as Cl⁻", "note": "[PbCl₃]⁻ + Cl⁻ + H₂O ⇌ [PbCl₄(H₂O)]²⁻. Its record lists a doubt.", "ωB97M-V": -4.5, "PBE0-D3(BJ)": -5.0, "r²SCAN-D4": -3.8, "LC-ωPBE-D3(BJ)": -5.7, "CCSD(T)": -5.0}, {"member": "fluoride, as F⁻", "note": "[PbF₃]⁻ + F⁻ ⇌ [PbF₄]²⁻.", "ωB97M-V": 1.0, "PBE0-D3(BJ)": 0.5, "r²SCAN-D4": 1.9, "LC-ωPBE-D3(BJ)": -0.1, "CCSD(T)": 0.8}], "agreement": {"margin": 0.5, "all methods": {"on_each_member's_sign": {"agree": 1, "disagree": 0, "too_close_to_tell": 1}, "on_each_pair's_order": {"agree": 1, "disagree": 0}}, "PBE0-D3(BJ) against ωB97M-V": {"on_each_member's_sign": {"agree": 1, "disagree": 0, "too_close_to_tell": 1}, "on_each_pair's_order": {"agree": 1, "disagree": 0}, "mean_difference": -0.5, "mean_absolute_difference_as_percent_of_the_mean_size": 18.2, "mean_absolute_difference_in_changes_between_members_as_percent_of_their_mean_size": 0.0}, "r²SCAN-D4 against ωB97M-V": {"on_each_member's_sign": {"agree": 2, "disagree": 0}, "on_each_pair's_order": {"agree": 1, "disagree": 0}, "mean_difference": 0.8, "mean_absolute_difference_as_percent_of_the_mean_size": 29.1, "mean_absolute_difference_in_changes_between_members_as_percent_of_their_mean_size": 3.6}, "LC-ωPBE-D3(BJ) against ωB97M-V": {"on_each_member's_sign": {"agree": 1, "disagree": 0, "too_close_to_tell": 1}, "on_each_pair's_order": {"agree": 1, "disagree": 0}, "mean_difference": -1.15, "mean_absolute_difference_as_percent_of_the_mean_size": 41.8, "mean_absolute_difference_in_changes_between_members_as_percent_of_their_mean_size": 1.8}, "CCSD(T) against ωB97M-V": {"on_each_member's_sign": {"agree": 2, "disagree": 0}, "on_each_pair's_order": {"agree": 1, "disagree": 0}, "mean_difference": -0.35, "mean_absolute_difference_as_percent_of_the_mean_size": 12.7, "mean_absolute_difference_in_changes_between_members_as_percent_of_their_mean_size": 5.5}}}, {"quantity": "the product's shortest bond from the centre to that ligand, in Å", "methods_and_checks": ["B3LYP-D4 in C-PCM water, with no outer waters. Each species' form was chosen by ωB97M-V, allowing for outer waters, and so needn't be its lowest without them, or in another method."], "members": [{"member": "chloride, as Cl⁻", "note": "In [PbCl₄(H₂O)]²⁻.", "B3LYP-D4": 2.791}, {"member": "fluoride, as F⁻", "note": "In [PbF₄]²⁻.", "B3LYP-D4": 2.257}]}]}